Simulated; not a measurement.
{"formula": "Cu2ZnNiTe4", "space_group": "I-42m", "property": "magnetic ground state among collinear orders", "method": {"name": "r²SCAN+rVV10", "program": "dft", "known_error": "On metals of V to Ni other than oxides and halides in our tests, it told rightly whether a magnet has a net moment or is an antiferromagnet in 82 of 96, made strong magnets' net moments 14% too large on average, and gave moments to 13 of 22 that have no magnetic order. Its competing phases and elements may have used any of our builds. Put on one zero, their energies agreed within 0.13 meV per atom in nine of ten, but about one magnetic run in fifty ended in another state."}, "notes": ["The moments are spins alone, and a site's is that within a sphere whose radius is about 0.4 of its atom's shortest bond.", "The values with spin–orbit coupling rest on a further run, with no atom moved and the spins started along c. All the others leave it out.", "Plain r²SCAN's moments in the antiferromagnetic metals that we tested were about right where the measured ones are large, but 1 to 2 μB too high where those are about 2 μB or less. Plain r²SCAN also gives moments, small or large, to many metals that have no magnetic order."], "caution": "Some of these results are doubtful; see the notes after them.", "values": {"magnetic_order": "antiferromagnetic", "kind_of_order_is_decided_in_this_method": true, "net_moment_μB_per_formula_unit": 0.0, "site_moments_μB": {"Ni": [0.71, -0.71]}, "with_spin_orbit": {"sizes_of_spin_moments_μB": {"Ni": 0.74}}, "without_it_on_the_same_k_points": {"sizes_of_spin_moments_μB": {"Ni": 0.74}}, "list_of_orders": [{"order": "the ground state's order (spins opposed in none of the Ni–Ni pairs at 5.87 Å and all at 7.11 Å)", "energy_meV_per_magnetic_atom": -5.3}, {"order": "parallel spins (0.5 μB on Ni)", "energy_meV_per_magnetic_atom": 0}, {"order": "no moments", "energy_meV_per_magnetic_atom": 1.6}, {"order": "spins opposed in all of the Ni–Ni pairs at 5.87 Å and half at 7.11 Å (0.5 μB on Ni)", "energy_meV_per_magnetic_atom": 5.9}]}, "structure": {"cell": {"a": 5.835, "c": 11.745}, "sites": [["Cu", "4d", 0, 0.5, 0.25], ["Zn", "2a", 0, 0, 0], ["Ni", "2b", 0, 0, 0.5], ["Te", "8i", 0.2375, 0.2375, 0.374]], "relaxed_in": "r²SCAN+rVV10", "starting_structure": "a calculated one from the Open Quantum Materials Database"}, "ground_state": {"method": "r²SCAN+rVV10", "program": "dft", "energy_above_hull_meV_per_atom": 115}, "notes_on_the_results": {"notes": ["By their coarse meshes of k-points, the list's energies can be several meV off.", "Spins are parallel out to 5.84 Å, and opposed in all of the Ni–Ni pairs at 7.18 Å and in none at 8.25 Å. The spins form alternating (001) layers, 5.9 Å apart. DFT often gives a metal weak moments that the real one lacks, so this one's may not be real.", "This is the lowest state found from seven collinear starts. The list's distances and energies, per Ni, are from rougher runs with fewer k-points, on the structure relaxed from parallel spins. With the two compared states relaxed and with the full k-points, this state lies 15.6 meV per Ni below parallel spins. The list leaves out further states, from +6.6 up.", "This order ends lower than in the list, after a relaxation that strains the crystal by up to 1.6%."]}}